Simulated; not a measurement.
{"formula": "TiV2Rh", "space_group": "F-43m", "property": "magnetocrystalline anisotropy and orbital moments", "method": {"name": "r²SCAN with spin–orbit coupling, by second variation with a local stand-in for r²SCAN's exchange–correlation kernel in the spins' response", "program": "dft", "known_error": "We haven't tested its orbital moments against measurements."}, "notes": ["Orbital moments are means over a site's atoms, within atomic spheres, in second variation, and positive where parallel to the atom's spin.", "The finest k-mesh has 729 points, with 44 empty bands and a smearing of 0.1 eV.", "The remaining notes are on the crystal's structure and ground state.", "r²SCAN can give a metal moments that are too large, or that the real one lacks, and can choose the wrong order."], "values": {"anisotropy_constant_MJ_per_m3": null, "spin_magnetisation_T": 0.16, "orbital_moments_μB": {"spins along a": {"V1": -0.013, "V2": -0.005, "Rh": 0.01}}}, "structure": {"cell": {"a": 6.095}, "sites": [["Ti", "4a", 0, 0, 0], ["V", "4b", 0.5, 0.5, 0.5], ["V", "4c", 0.25, 0.25, 0.25], ["Rh", "4d", 0.75, 0.75, 0.75]], "relaxed_in": "r²SCAN", "starting_structure": "a calculated one from the Open Quantum Materials Database"}, "ground_state": {"method": "r²SCAN", "program": "dft", "energy_above_hull_meV_per_atom": 67, "magnetic_order": "ferrimagnetic"}, "notes_on_the_results": {"notes": ["In the calculated order, spins are opposed in all of the V1–V2 pairs at 2.64 Å. An element's sites are numbered as they come in the structure. The real crystal's pattern can be another.", "Spin–orbit coupling is added to the collinear state by second variation. In r²SCAN the spin moments within atomic spheres are Ti 0.07, V1 −1.01, V2 1.46, Rh 0.10 μB.", "The crystal and its order are cubic, so to second order in the coupling no direction is favoured. The fourth-order constant that is left isn't calculated. In a metal it is usually some hundredths of a MJ/m³, but can be much more where an atom has a large orbital moment."]}, "run_times": {"this_property": ["r²SCAN single point with force-theorem magnetic anisotropy (4 atoms, 9×9×9 k-mesh, spin-polarised): 48 s on 4 vCPUs (Intel Xeon)."]}}